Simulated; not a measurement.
{"formula": "Li3Sc2PuSe6", "space_group": "C2/m", "property": "magnetic ground state among collinear orders", "method": {"name": "r²SCAN", "program": "dft", "known_error": "On compounds of Ce, Yb and the actinides in our tests, it told rightly whether a magnet has a net moment or is an antiferromagnet in 29 of 41, and gave moments to 30 of 43 that have no magnetic order."}, "notes": ["The moments are spins alone, and a site's is that within a sphere whose radius is about 0.4 of its atom's shortest bond.", "The values with spin–orbit coupling rest on a further run, with no atom moved and the spins started along c. All the others leave it out. A small change in an actinide's spin doesn't show that the coupling matters little.", "A partly filled 5f shell has several states in r²SCAN, and a calculation can end in one that is up to 0.1 eV per atom above the lowest, with another gap and another ranking of the magnetic orders.", "The moments on plutonium are the spins alone, without the orbital moment, which opposes the spin and is usually as large or larger. The real moments on plutonium, and their order, may be quite different, or they may vanish. With five 5f electrons plutonium's real moment is about 1 μB at most, and with six it is zero, so a larger spin here doesn't mean a larger real moment.", "r²SCAN puts the filled 5f levels of plutonium too high and the empty ones too low, so the real gap may be much wider than r²SCAN's.", "With spin–orbit coupling a gap in r²SCAN is usually too narrow, so it needn't be nearer the real one than the gap without."], "caution": "Some of these results are doubtful; see the notes after them.", "structure": {"cell": {"a": 6.861, "b": 11.95, "c": 6.816, "beta": 109.77}, "sites": [["Li", "2a", 0, 0, 0], ["Li", "4g", 0, 0.3336, 0], ["Sc", "4h", 0, 0.1669, 0.5], ["Pu", "2d", 0, 0.5, 0.5], ["Se", "4i", 0.2314, 0, 0.7469], ["Se", "8j", 0.2431, 0.1759, 0.2555]], "relaxed_in": "r²SCAN", "starting_structure": "a calculated one from the Alexandria database"}, "values": {"magnetic_order": "antiferromagnetic", "kind_of_order_is_decided_in_this_method": false, "net_moment_μB_per_formula_unit": 0.0, "site_moments_μB": {"Pu": [4.78, -4.78]}, "with_spin_orbit": {"sizes_of_spin_moments_μB": {"Pu": 4.59}}, "without_it_on_the_same_k_points": {"sizes_of_spin_moments_μB": {"Pu": 4.78}}, "list_of_orders": [{"order": "the ground state's order (spins opposed in none of the Pu–Pu pairs at 6.82 Å, all at 6.86 Å and half at 6.89 Å)", "energy_meV_per_magnetic_atom": -0.4}, {"order": "spins opposed in all of the Pu–Pu pairs at 6.82 Å, none at 6.86 Å and none at 6.89 Å", "energy_meV_per_magnetic_atom": -0.2}, {"order": "spins opposed in all of the Pu–Pu pairs at 6.82 Å, all at 6.86 Å and half at 6.89 Å", "energy_meV_per_magnetic_atom": -0.1}, {"order": "parallel spins", "energy_meV_per_magnetic_atom": 0}]}, "ground_state": {"method": "r²SCAN", "program": "dft", "energy_above_hull_meV_per_atom": 10}, "notes_on_the_results": {"notes": ["By their coarse meshes of k-points, the list's energies can be several meV off.", "The magnetic order is undecided, since the lowest states are too close to rank with confidence. One of them has a net moment of 5.0 μB per formula unit, and the values are for another. Spins are parallel out to 6.82 Å, and opposed in all of the Pu–Pu pairs at 6.86 Å and in half at 6.89 Å. The spins form alternating (110) layers, 5.7 Å apart. With its spins parallel, the net moment is 5.00 μB per formula unit, which counts the spin outside the spheres too.", "This is the lowest state found from seven collinear starts. The list's distances and energies, per Pu, are from rougher runs with fewer k-points, on the structure relaxed from parallel spins. With the full k-points, and relaxed only where that promised a gain, this state lies 0.6 meV per Pu below parallel spins. Relaxing this order promised next to no gain, so its structure is the one to which the parallel start relaxed. The gap depends on the order: in r²SCAN and on the same k-points, another state, with a net moment of 5.0 μB per formula unit, has a gap that is 0.14 eV narrower. The list leaves out further states, from +3.5 up.", "The ground state's band edges weren't searched for again with spin–orbit coupling, so its gap with that may be too wide."]}}